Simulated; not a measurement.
{"formula": "YbB2O4Cl", "space_group": "P-1", "property": "effective masses", "method": {"name": "r²SCAN without spin–orbit coupling or phonons, as the bare bands' conductivity masses, averaged over each edge's carriers at 300 K", "program": "The DFT code and BoltzTraP2 26.3.1"}, "notes": ["A carrier's mass is the harmonic mean over directions.", "The distance to the next band is the least at one k-point, among the states within 0.1 eV of the edge.", "A density-of-states mass is that of one band with both spins which would hold as many carriers.", "Spin–orbit coupling on its heavy atoms can change the masses markedly.", "The moments are held in their order, which a real crystal may have lost at 300 K. Another order, even of nearly the same energy, can halve or double a heavy mass.", "Values are capped at 50 mₑ. A heavier mass is only rough, and the interpolation's noise can make it far too light.", "Coordinates of k are in the reciprocal axes of the conventional cell.", "The remaining notes are on the crystal's structure and ground state.", "r²SCAN binds trivalent Yb too weakly, by about 0.6 eV for each Yb atom beyond its usual error, and divalent YbCl₂ by 0.4, in our tests against measurement. It also puts Yb's filled 4f levels too high, which narrows the gap of a compound of divalent Yb or closes it.", "Beside the open 4f shell of trivalent Ce, Eu or Yb, the gap in r²SCAN usually opens at the 4f levels, and was 4 to 8 times too narrow in our tests on five oxides.", "r²SCAN can choose the wrong magnetic order, or give one to a crystal that really has none."], "caution": "Some of these results are doubtful; see the notes after them.", "values": {"electron_mass_mₑ": 22, "electron_masses_by_direction_mₑ": {"at 3° from c": 14, "at 9° from a": 20, "at 6° from the normal to the ac plane": "over 50"}, "electron_density_of_states_mass_mₑ": 12, "effective_density_of_conduction_states_at_300_K_per_cm3": 1e+21, "conduction_bottom_at": "zone-boundary point k = (0, 0.5, 0)", "distance_to_the_next_conduction_band_of_its_spin_eV": 0.0, "distance_to_the_conduction_bottom_of_the_other_spin_eV": "over 5", "hole_mass_mₑ": 3.2, "hole_masses_by_direction_mₑ": {"at 7° from b": 1.1, "at 7° from the normal to the bc plane": 19, "at 2° from the normal to the ab plane": "over 50"}, "hole_density_of_states_mass_mₑ": 6.0, "effective_density_of_valence_states_at_300_K_per_cm3": 3.7e+20, "valence_top_at": "near k = (0.14, 0.04, −0.01)", "distance_to_the_next_valence_band_of_its_spin_eV": 0.41, "distance_to_the_valence_top_of_the_other_spin_eV": 0.06}, "structure": {"cell": {"a": 4.226, "b": 6.25, "c": 7.928, "alpha": 83.53, "beta": 86.89, "gamma": 76.43}, "sites": [["Yb", "2i", 0.0809, 0.0687, 0.2139], ["B", "2i", 0.189, 0.346, 0.851], ["B", "2i", 0.3865, 0.44, 0.1984], ["O", "2i", 0.0523, 0.4619, 0.1821], ["O", "2i", 0.1329, 0.1567, 0.9291], ["O", "2i", 0.4433, 0.7692, 0.7858], ["O", "2i", 0.5065, 0.3658, 0.8173], ["Cl", "2i", 0.0902, 0.2138, 0.5383]], "relaxed_in": "r²SCAN", "starting_structure": "a guess, made by putting other elements into another crystal's structure, and relaxing or resizing it with learned potentials"}, "ground_state": {"method": "r²SCAN", "program": "dft", "energy_above_hull_meV_per_atom": 38, "magnetic_order": "ferromagnetic", "kind_of_order_is_decided_in_this_method": false}, "notes_on_the_results": {"notes": ["The conduction band comes within 0.02 eV of its bottom at Γ too.", "Electrons, whose edge lies at the zone-boundary point k = (0, 0.5, 0): 13.7 mₑ at 3° from c, 19.8 at 9° from a and 70 at 6° from the normal to the ac plane, with a harmonic mean of 21.8. Their band comes within 0.02 eV of that edge at Γ, where the gap counts as direct. Their density-of-states mass, that of one band with both spins which would hold as many carriers as all their valleys do, is 11.9 mₑ. At the edge's own wavevector, the next band of its spin lies 0.08 eV higher. Among the states within 0.1 eV of the edge, that vertical distance falls to zero. The other spin's edge lies about 5.51 eV higher.", "The valence band comes within 0.02 eV of its top at Γ too.", "Holes, whose edge lies at a point near k = (0.14, 0.04, −0.01): 1.13 mₑ at 7° from b, 19.4 at 7° from the normal to the bc plane and 99 at 2° from the normal to the ab plane, with a harmonic mean of 3.16. Their band comes within 0.02 eV of that edge at Γ, where the gap counts as direct. Their density-of-states mass, that of one band with both spins which would hold as many carriers as all their valleys do, is 5.96 mₑ. At the edge's own wavevector, the next band of its spin lies 0.54 eV lower. Among the states within 0.1 eV of the edge, that vertical distance falls to about 0.41 eV. The other spin's edge lies about 0.06 eV lower.", "HSE06 puts the conduction bottom at zone-boundary point k = (0, 0, 0.5), so the electrons' masses may differ from these.", "HSE06 puts the valence top at zone-boundary point k = (0, 0, 0.5), so the holes' masses may differ from these.", "The gap of these bands, 0.25 eV, is well under HSE06's, 3.02, so their edges may be other states than the real ones, or have other shapes.", "The remaining notes are on the crystal's structure and ground state.", "The magnetic order is undecided, since the lowest states are too close to rank with confidence."], "on_the_method": {"known_error": "We have no test on magnets or on bands as narrow as its electrons' and holes', whose masses depend strongly on the functional, and whose real carriers often hop as small polarons."}}, "run_times": {"this_property": ["r²SCAN single point with band energies, 6 runs (16 atoms, 216 k-points, spin-polarised): from 19 s (bands at 296 k-points) to 83 s (bands at 262 k-points) on 16 vCPUs, summing to 5.6 min.", "BoltzTraP2, band interpolation and Boltzmann transport (16 atoms, 4 bands, 663 irreducible k-points): 11 s on 4 vCPUs (AMD EPYC).", "Together these used 90 vCPU-minutes."]}}